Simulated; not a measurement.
{"formula": "CsAgHfTe3", "space_group": "P2_1/m", "property": "point defect", "of": {"defect": "Tb on Ag's site"}, "method": {"name": "DD-RSH-CAM supercell at one k-point, with the atoms held where r²SCAN+rVV10 left them after a search in PBEsol, and corrected for its size, with the 4f electrons of Tb held in the core, as many as Tb³⁺ has", "program": "VASP 6.6.1, with our DFT code for the band gap and the permittivities, and pydefect 0.10.1 for the correction", "known_error": "This sort of defect wasn't checked systematically, but donors' levels deeper than 0.1 eV were 0.4 eV from measured ones on average, and anion vacancies' 0.2 eV; any level at which the 4f shell of Tb gains or loses an electron is missing, and so is any charge that needs one."}, "notes": ["Charges from +2 to 0 were calculated, in a supercell of 48 atoms whose images lie 11.3 Å apart. There, at one mean-value k-point, away from Γ, VASP relaxed eleven defect structures with PBEsol, and then, with r²SCAN+rVV10, the best at each charge that the defect held. A relaxation stops, often at its first step in the second functional, once it is predicted to gain under 4 meV more in the first or 8 meV in the second, and that gain is counted. One that runs out of steps may have up to 50 meV left. The size correction (after Kumagai and Oba) uses a static permittivity of 8 to 24 by axis, from our DFT code's perturbation theory with r²SCAN. That functional gives this crystal a direct gap of only 0.49 eV, so the permittivity is a rough one, from a coarse k-mesh that avoids the points of high symmetry.", "The 4f electrons of Tb are held in the core, so any band edge, level or trapping that they would bring is left out.", "Only the nearest neighbours are listed, so longer bonds may be left out.", "The remaining notes are on the crystal's structure and ground state.", "r²SCAN+rVV10 puts Cu's and Ag's filled d levels too high, so such a compound's gap is typically 0.6 to 1.1 eV too narrow, and can close.", "With spin–orbit coupling a gap in r²SCAN+rVV10 is usually too narrow, so it needn't be nearer the real one than the gap without."], "caution": "Some of these results are doubtful; see the notes after them.", "structure": {"cell": {"a": 9.495, "b": 4.231, "c": 10.968, "beta": 113.51}, "sites": [["Cs", "2e", 0.2496, 0.25, 0.2774], ["Ag", "2e", 0.0723, 0.25, 0.6004], ["Hf", "2e", 0.6935, 0.25, 0.1632], ["Te", "2e", 0.1119, 0.25, 0.8663], ["Te", "2e", 0.5338, 0.25, 0.8705], ["Te", "2e", 0.7472, 0.25, 0.4348]], "relaxed_in": "r²SCAN+rVV10", "starting_structure": "a calculated one, made by putting other elements into a structure from the Materials Project or the Crystallography Open Database and relaxing it with the learned potential PET-OMat"}, "values": {"host_band_gap_eV": 0.96, "stable_charges": [2, 1, 0], "further_charges_may_be_stable": true, "transition_levels": [{"charges": "+2/+1", "above_valence_band_eV": 0.54, "below_conduction_band_eV": 0.42}, {"charges": "+1/0", "above_valence_band_eV": null, "below_conduction_band_eV": null}]}, "ground_state": {"method": "r²SCAN+rVV10", "program": "our DFT code", "energy_above_hull_meV_per_atom": 0, "magnetic_order": "none"}, "notes_on_the_results": {"notes": ["Those differ slightly, which adds to the error of any difference between the runs, and can by itself fail a check.", "VASP then ran DD-RSH-CAM on four of the defect's structures and on the perfect cell, with the atoms held. Those are the states that were stable in r²SCAN or might become so, and the hybrid hasn't tested any other charge. The valence-band top is the perfect cell's highest level, moved by r²SCAN's step from its k-point to the true top, and the gap of 1.0 eV is DD-RSH-CAM's by our DFT code. These values leave out spin–orbit coupling, which narrows the ground state's gap by 0.13 eV. DD-RSH-CAM's share of exact exchange falls from 100% at short range to 12% at long range, which is the inverse of the crystal's electronic permittivity, and is half way between at 0.4 Å. Where a band edge is made of d levels whose shell isn't full, DD-RSH-CAM's gap can be far too wide: by 1 to 3 eV in the monoxides from MnO to NiO (Liu et al., 2020, J. Phys.: Condens. Matter 32, 015502). In our tests it is 0.7 eV too wide in TiO₂, whose shell is empty, and in LiCoO₂, whose cobalt has no moment, it is 6.5 eV where HSE06 gives 4.2.", "As the Fermi level rises through the gap, the defect's charge goes from +2 to +1, then 0. (+2/+1) lies 0.54 eV above the valence-band top and 0.42 eV below the conduction-band bottom. (+1/0) isn't settled: at a charge of 0, a further electron may well be held like the one before it, but this method can't show by how much. It isn't known whether the defect can turn negative.", "Counting from the valence-band top, the study from r²SCAN+rVV10's energies, in HSE06's gap of 0.8 eV, has (+2/+1) at 0.38 eV; (+1/0) not settled. That puts (+2/+1) 0.40 eV below HSE06's conduction-band bottom.", "At a charge of +2, it has 4 Te at 2.87 to 2.93 Å and 2 Ag at 3.14 Å, where Ag had 4 Te at 2.79 to 2.89 Å, 2 Ag at 2.97 Å and 2 Hf at 3.40 Å (of which 2 Hf are now 3.73 Å away). At a charge of +1, with one unpaired electron and 72% of the atoms' spin on one Hf and one Tb, it has 4 Te at 2.89 to 2.96 Å, 2 Ag at 3.17 Å and 1 Hf at 3.49 Å, where Ag had 4 Te at 2.79 to 2.89 Å, 2 Ag at 2.97 Å and 2 Hf at 3.40 Å (of which 1 Hf is now 3.61 Å away).", "These further numbers aren't settled. By DD-RSH-CAM's own states, at +2, +1 and 0, (+1/0) lies 0.08 eV inside the conduction band."]}, "run_times": {"this_property": ["Our DFT code, r²SCAN DFPT permittivity and Born charges with their ground state (12 atoms, 120 k-points, further k-points of its own for the field's response): 4.7 min on 16 vCPUs (Intel Xeon).", "Our DFT code, RPA@r²SCAN dielectric matrix at one q-point with its ground state (12 atoms, 2 k-points, 1,686 empty bands, 150 eV screening cutoff): 95 s on 16 vCPUs (Intel Xeon).", "Our DFT code, DD-RSH-CAM single point, 2 runs (12 atoms, 48 k-points): 2.7 to 3.1 min each on 32 vCPUs (Intel Xeon).", "Our DFT code, r²SCAN single point (12 atoms, 24 k-points): 13 s on 4 vCPUs (Intel Xeon).", "Our DFT code, r²SCAN single point (12 atoms, 120 k-points): 12 s on 16 vCPUs (Intel Xeon).", "Our DFT code, r²SCAN single point with band energies (12 atoms, 60 k-points, bands at 118 k-points): 37 s on 16 vCPUs (Intel Xeon).", "Our DFT code, r²SCAN single point with band energies, 2 runs (12 atoms): 26 s (48 k-points, bands at 4 k-points) and 41 s (60 k-points, bands at 21 k-points) on 4 vCPUs (Intel Xeon).", "Our DFT code, HSE06 single point, 2 runs (12 atoms, 48 k-points): 2.1 to 2.3 min each on 32 vCPUs (Intel Xeon).", "Our DFT code, r²SCAN DFPT permittivity and Born charges with their ground state (12 atoms, 30 k-points): 3.0 min on 16 vCPUs (AMD EPYC).", "Our DFT code, r²SCAN DFPT Γ-point phonons with their ground state (12 atoms, 30 k-points): 29 min on 16 vCPUs (Intel Xeon).", "pydefect, finite-size charge corrections, 15 runs: 2 to 7 s each on 4 vCPUs (Intel Xeon), summing to 45 s.", "Its runs, timed or not, include those on the perfect crystal, and the semilocal search for the defect's structures."]}}